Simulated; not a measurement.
{"formula": "MgHgZn2S4", "space_group": "I-42m", "property": "surface energy and band edges", "of": {"face": "(1 1 0)", "terminations": ["MgHgS2, with Zn2S2 at 1.96 Å beneath it as cut", "Zn2S2, with MgHgS2 at 1.96 Å beneath it as cut"]}, "method": {"name": "r²SCAN on a slab, with HSE06 for the band edges that are marked so", "program": "dft", "known_error": "In our tests on ten faces, ionisation energies were on average 0.4 eV off in HSE06 and 0.8 in r²SCAN, and up to 1.1 and 1.7 too low (MgO), and seven faces' affinities 0.3 and 0.4 eV off on average, and up to 0.9 and 1.2; the surface energy is untested."}, "notes": ["The band edges are the crystal's own, and leave out the face's states in the gap, which either side may hold.", "The cut breaks 4.5 Zn–S (2.35 Å), 2.2 Hg–S (2.55 Å) and 2.2 Mg–S (2.44 Å) bonds per nm², for the two new faces together.", "The slab's two sides differ, so its energy and stress are their means, and any pair of numbers is in the order of the terminations.", "The slab is bare and stoichiometric. A learned potential (PET-OMat) chose its cut and starting positions, from which r²SCAN relaxed it, with its middle held. A reconstruction may have been missed.", "The values leave out spin–orbit coupling.", "The remaining notes are on the crystal's structure and ground state.", "The gap in r²SCAN is typically 20 to 30% too narrow, by our tests."], "values": {"mean_surface_energy_J_per_m2": 0.49, "ionisation_energy_eV": [6.19, 6.44], "electron_affinity_eV": [4.13, 4.38], "ionisation_energy_hse06_eV": [6.6, 6.84], "electron_affinity_hse06_eV": [3.93, 4.16], "filled_surface_states_above_valence_top_eV": 0.15, "mean_tensile_surface_stress_averaged_over_directions_N_per_m": 0.2, "outer_atoms_move_out_from_slab_middle_A": [{"Mg": -0.38, "S": 0.1, "Hg": -0.44}, {"S": 0.17, "Zn": -0.46}]}, "structure": {"cell": {"a": 5.544, "c": 11.337}, "sites": [["Mg", "2a", 0, 0, 0], ["Hg", "2b", 0, 0, 0.5], ["Zn", "4d", 0, 0.5, 0.25], ["S", "8i", 0.2406, 0.2406, 0.1358]], "relaxed_in": "r²SCAN", "starting_structure": "a calculated one from the Alexandria database", "slab": {"atoms": 40, "thickness_A": 19.6, "surface_cell": {"a": 6.89, "b": 6.89, "gamma": 110.7}}}, "ground_state": {"method": "r²SCAN", "program": "dft", "energy_above_hull_meV_per_atom": 31, "magnetic_order": "none"}, "run_times": {"this_property": ["The learned potential PET-OMat, first guess at the structure, which DFT may not use (8 atoms): 8 s on 4 vCPUs (AMD EPYC).", "The learned potential PET-OMat, screening and relaxations of candidate slabs, 3 runs (at most 128 atoms): from 39 s (1 face) to 3.9 min (13 faces) on 16 vCPUs, summing to 5.4 min.", "r²SCAN relaxation in a fixed cell, 6 runs (cell with vacuum): from 13 s (24 atoms, 9 k-points, 5 steps) to 83 s (72 atoms, 6 k-points, 6 steps) on 16 vCPUs, summing to 3.4 min.", "r²SCAN single point, 4 runs (cell with vacuum): from 21 s (40 atoms, 9 k-points) to 54 s (72 atoms, 8 k-points) on 16 vCPUs (AMD EPYC), summing to 2.1 min.", "r²SCAN single point, 9 runs: from 9 s (8 atoms, 63 k-points) to 65 s (48 atoms, 3 k-points, cell with vacuum) on 4 vCPUs, summing to 4.8 min.", "r²SCAN single point with band energies, 3 runs (cell with vacuum): from 35 s (32 atoms, 16 k-points, bands at 28 k-points) to 2.2 min (72 atoms, 8 k-points, bands at 18 k-points) on 16 vCPUs (AMD EPYC), summing to 3.5 min.", "r²SCAN single point with band energies (8 atoms, 75 k-points, bands at 1 k-point): 7 s on 4 vCPUs (AMD EPYC).", "HSE06 single point (8 atoms, 75 k-points): 14 s on 16 vCPUs (AMD EPYC).", "HSE06 single point, 3 runs (cell with vacuum): from 2.3 min (24 atoms, 4 k-points) to 26 min (48 atoms, 3 k-points) on 16 vCPUs (AMD EPYC), summing to 31 min.", "Together these used 13 vCPU-hours.", "These runs were for 3 cuts of its faces together."]}}